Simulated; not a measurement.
{"formula": "EuIr2", "space_group": "Fd-3m", "property": "Bader charges", "method": {"name": "r²SCAN, with Bader's analysis of the density", "program": "our DFT code", "known_error": "In our tests on over 100 crystals, our DFT code's and VASP's mean charges of an element differed by 0.01 e in the median, and by about 0.3 e at most, in perchlorates, where our DFT code's match a calculation with all the electrons."}, "notes": ["A Bader charge is not an oxidation state: in a salt it's usually smaller, and in an alloy it also counts how the atoms share the space.", "Our own script averages the atoms' charges, and gives any maximum of the density on a bond between two like atoms of a non-metal or metalloid to those atoms.", "Electrons between the atoms, as in an electride, count as an atom's unless the density has a maximum there.", "The values leave out spin–orbit coupling.", "The remaining notes are on the crystal's structure and ground state.", "r²SCAN puts Eu's filled 4f levels too high, which narrows the gap of a compound of divalent Eu or closes it, and its volume can be 5% too small. It also binds trivalent Eu too weakly, by about 0.6 eV for each Eu atom beyond its usual error, in our test against measurement.", "r²SCAN can give a metal moments that are too large, or that the real one lacks, and can choose the wrong order."], "structure": {"origin_choice": 2, "cell": {"a": 7.616}, "sites": [["Eu", "8a", 0.125, 0.125, 0.125], ["Ir", "16d", 0.5, 0.5, 0.5]], "relaxed_in": "r²SCAN", "starting_structure": "a calculated one from the Materials Project"}, "values": {"mean_charges_e": {"Eu": 1.36, "Ir": -0.68}, "mean_basin_volumes_Å3": {"Eu": 16.5, "Ir": 19.4}}, "ground_state": {"method": "r²SCAN", "program": "our DFT code", "energy_above_hull_meV_per_atom": 0, "magnetic_order": "ferromagnetic"}, "run_times": {"this_property": ["Our DFT code, r²SCAN single point with Bader charges (6 atoms, 1,024 k-points, spin-polarised): 56 s on 4 vCPUs (AMD EPYC)."]}}